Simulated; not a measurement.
{"formula": "Ba3Sr3Sb4As2", "space_group": "P-62m", "property": "electronic permittivity and Born charges", "method": {"name": "HSE06 perturbation theory, with the ions held, on the structure from r²SCAN+rVV10", "program": "dft", "known_error": "In our tests of HSE06 on 19 crystals without moments, the electronic permittivity was typically 2% from the measured one, and at worst 35% too low."}, "notes": ["The structure's stability wasn't tested in HSE06.", "The remaining notes are on the crystal's structure and ground state.", "With spin–orbit coupling a gap in r²SCAN+rVV10 is usually too narrow, so it needn't be nearer the real one than the gap without."], "caution": "Some of these results are doubtful; see the notes after them.", "values": {"electronic_permittivity": null, "refractive_index": null, "principal_refractive_indices": null, "birefringence": null, "reflectance_below_the_gap": null, "electronic_polarisability_Å3_per_formula_unit": null, "electronic_permittivity_tensor": null, "born_charges_e": null}, "structure": {"cell": {"a": 8.854, "c": 6.619}, "sites": [["Ba", "3f", 0.298, 0, 0], ["Sr", "3g", 0.6628, 0, 0.5], ["Sb", "4h", "1/3", "2/3", 0.2247], ["As", "2e", 0, 0, 0.3119]], "relaxed_in": "r²SCAN+rVV10", "starting_structure": "a calculated one from the Open Quantum Materials Database"}, "ground_state": {"method": "r²SCAN+rVV10", "program": "dft", "energy_above_hull_meV_per_atom": 30, "magnetic_order": "none"}, "notes_on_the_results": {"notes": ["Those differ slightly, which adds to the error of any difference between the runs, and can by itself fail a check.", "The numbers that follow are only as calculated, and are too unsure to count as results. The response to a field didn't converge with the k-points of our usual mesh, and no finer one was run.", "Electronic permittivity ε∞, with the ions held: 6.36 in the plane of a and b and 12.22 along c, with a mean of 8.31. Well below the gap and above the vibrations, the mean gives a refractive index of 2.883, and the birefringence is 0.973, with the higher index for a field along c.", "Born charges in e, as means over directions: Ba +2.00 (principal values +1.78, +2.04 and +2.19), Sr +2.25, Sb −2.08, As −2.22.", "Where the gap without exact exchange is narrow or closed, as it is here, HSE06's electronic permittivity can be far off.", "Spin–orbit coupling more than halves the gap in r²SCAN+rVV10, so these values, which leave it out, may be far off.", "The remaining notes are on the crystal's structure and ground state.", "In r²SCAN+rVV10, a gap as narrow as this crystal's is often half the real one, or less."]}, "run_times": {"this_property": ["HSE06 single point (12 atoms, 36 k-points): 20 s on 16 vCPUs (AMD EPYC).", "HSE06 DFPT permittivity and Born charges with their ground state (12 atoms, 36 k-points): 9.5 min on 32 vCPUs (AMD EPYC).", "r²SCAN DFPT permittivity and Born charges with their ground state (12 atoms, 36 k-points): 1.8 min on 16 vCPUs (Intel Xeon).", "r²SCAN DFPT permittivity and Born charges with their ground state (12 atoms, 80 k-points, 112-point k-mesh for the density and further k-points of its own for the field's response): 1.9 min on 16 vCPUs (AMD EPYC).", "Together these used 6.1 vCPU-hours."]}}